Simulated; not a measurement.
{"formula": "AsPO5", "space_group": "C2/c", "property": "refractive index and optical absorption", "method": {"name": "r²SCAN by independent particles, moved to HSE06's gap, without excitons, local fields, phonons or spin–orbit coupling", "program": "dft", "known_error": "In our tests on 54 crystals with direct gaps over 1.2 eV, it missed the refractive index measured below the gap by 3% on average, while Abbe numbers were about a quarter too high, and absorption near the edge was often only half the measured."}, "notes": ["The remaining notes are on the crystal's structure and ground state.", "The gap in r²SCAN is typically 20 to 30% too narrow, by our tests."], "structure": {"cell": {"a": 6.379, "b": 7.843, "c": 6.536, "beta": 114.58}, "sites": [["As", "4a", 0, 0, 0], ["P", "4e", 0, 0.3256, 0.25], ["O", "4e", 0, 0.9145, 0.25], ["O", "8f", 0.1001, 0.2118, 0.1201], ["O", "8f", 0.1912, 0.439, 0.4137]], "relaxed_in": "r²SCAN", "starting_structure": "a calculated one from the Alexandria database"}, "values": {"refractive_index_at_long_wavelengths": 1.78, "electronic_permittivity": 3.16, "refractive_index_at_589_nm": 1.8, "refractive_index_at_589_nm_by_polarisation": {"at 4° from a": 1.78, "along b": 1.8, "nearly perpendicular to the ab plane": 1.82}, "birefringence_at_long_wavelengths": 0.034, "birefringence_at_589_nm": 0.036, "abbe_number": 51, "onset_of_direct_absorption_at_1_per_μm_eV": 5.21, "onset_above_band_gap_eV": 0.41, "onset_of_direct_absorption_at_10_per_μm_eV": 5.7, "direct_absorption_at_589_nm_per_μm": 0, "efficiency_of_an_ideal_solar_cell_0.5_μm_thick_by_direct_absorption_percent": 0.0}, "ground_state": {"method": "r²SCAN", "program": "dft", "energy_above_hull_meV_per_atom": 14, "magnetic_order": "none"}, "notes_on_the_results": {"notes": ["Every transition is moved up by 1.24 eV, which makes the least direct gap 4.80 eV, as in HSE06. That is also its band gap.", "The transition across r²SCAN's least direct gap, at Γ, is forbidden or nearly so: its Kane energy 2|p|²/m is under 0.01 eV. The first transition at that point whose mean Kane energy is 1 eV or more lies 1.24 eV higher.", "Direct absorption that is under 1 per μm, but can still matter in a thick piece, begins at the least direct gap of 4.80 eV.", "Some polarisation reaches 1 per μm at 5.19 eV, and at 5.44 eV all of them do, a spread of 0.25 eV. The first polarisation lies nearly perpendicular to the bc plane and the last at 14° from c, 86° apart.", "Up to 12 eV, the mean ε₂, smoothed by 0.1 eV, has peaks of 1.6 at 6.8 eV and 4.0 at 11.8 eV.", "The onsets share the error of HSE06's gap. In our tests on crystals other than halides to which it gave 4 to 6 eV, HSE06 missed 14 measured band gaps by 0.4 eV on average, nearly always too narrow, and 28 edges of absorption by as much, either way.", "The remaining notes are on the crystal's structure and ground state.", "The crystal lies 14 meV per atom above another structure of this formula, a measured one (COD 9012344) in space group P2_12_12_1."]}, "run_times": {"this_property": ["HSE06 single point with band energies (14 atoms, 45 k-points, bands at 6 k-points): 13 s on 16 vCPUs (AMD EPYC).", "r²SCAN single point with independent-particle optics (14 atoms, 120 k-points, 60-point k-mesh for the optics, 86 bands, k·p interpolation between the k-points): 38 s on 4 vCPUs (AMD EPYC).", "r²SCAN single point with independent-particle optics (14 atoms, 120 k-points, 1 k-point for the optics, 23 empty bands): 15 s on 4 vCPUs (AMD EPYC).", "Together these used 7.0 vCPU-minutes."]}}